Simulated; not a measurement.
{"formula": "WB4", "space_group": "P6_3/mmc", "property": "relaxed structure and ground state", "method": {"name": "r²SCAN+rVV10", "program": "dft", "spin_orbit_shift_from": {"band gap": "r²SCAN+rVV10+SOC", "formation energy": "r²SCAN+rVV10+SOC"}, "in_general": "The crystal is relaxed with density functional theory in a plane-wave PAW code, using r²SCAN+rVV10, with spin. That is r²SCAN, a meta-GGA functional, with the nonlocal rVV10 term for dispersion forces. DFT starts from a learned potential's guess (PET-MAD or PET-OMat) where that lies near the starting structure, and from the starting structure too where the guess goes far. A few collinear magnetic orders are tried wherever a moment survives, and the relaxation keeps the starting symmetry unless such an order lowers it. All this is at 0 K, for perfectly ordered crystals, without zero-point energy, spin–orbit coupling or a Hubbard U.", "caveats": ["Two compounds called WB₄ have this group. This is the stoichiometric one, made under high pressure, and a model of the usual one, which is about WB₄.₂, is calculated apart."]}, "values": {"volume_Å3_per_atom": 8.23, "density_g_per_cm3": 9.17, "formation_energy_eV_per_atom": -0.247, "cohesive_energy_eV_per_atom": 6.97, "band_gap_eV": 0.0, "formation_energy_with_spin_orbit_eV_per_atom": -0.236, "band_gap_with_spin_orbit_eV": 0.0, "magnetic_order": "none"}, "structure": {"cell": {"a": 2.946, "c": 10.949}, "sites": [["W", "2c", "1/3", "2/3", 0.25], ["B", "4f", "1/3", "2/3", 0.0458], ["B", "4f", "1/3", "2/3", 0.6113]], "relaxed_in": "r²SCAN+rVV10", "starting_structure": "a calculated one from the Open Quantum Materials Database", "before_relaxation": {"space_group": "P6_3/mmc", "cell": {"a": 2.951, "c": 10.999}, "sites": [["W", "2c", "1/3", "2/3", 0.25], ["B", "4f", "1/3", "2/3", 0.0454], ["B", "4f", "1/3", "2/3", 0.6109]]}}, "notes_on_the_results": {"notes": ["Relaxed WB₄: space group P6_3/mmc, 10 atoms in the primitive cell, 8.23 Å³ per atom, 9.17 g/cm³", "Neighbours: W has 8 B (2 at 2.24 and 6 at 2.28 Å) and 6 W at 2.95 Å. B1 has 7 B (1 at 1.72, 3 at 1.85 and 3 at 1.97 Å) and 1 W at 2.24 Å. B2 has 4 B (1 at 1.72 and 3 at 1.85 Å) and 3 W at 2.28 Å.", "Formation energy: −0.247 eV per atom, from bcc W (space group Im-3m) and α-rhombohedral B (space group R-3m).", "Magnetism: no moments survive from a start with parallel spins.", "Band gap (r²SCAN+rVV10): none, so it is a metal. Its electrons could fill whole bands, but these overlap the next by at least 0.92 eV. The density of states at the Fermi level, averaged over about 0.1 eV, is 0.09 per eV per atom.", "In r²SCAN+rVV10 it is a metal with spin–orbit coupling and without it. The coupling hardly changes the density of states at the Fermi level.", "In r²SCAN+rVV10 the coupling raises the formation energy by 0.011 eV per atom, to −0.236."]}, "run_times": {"this_calculation": ["The learned potential PET-MAD, first guess at the structure, which DFT may not use (10 atoms): 15 s on 4 vCPUs (AMD EPYC).", "r²SCAN+rVV10 single point, 4 runs (10 atoms): from 5 s (192 k-points, spin-polarised) to 8 s (1,445 k-points) on 4 vCPUs (AMD EPYC), summing to 25 s.", "r²SCAN+rVV10 relaxation (10 atoms, 676 k-points, 5 steps): 7 s on 16 vCPUs (AMD EPYC).", "r²SCAN+rVV10 single point with band energies (10 atoms, 676 k-points, bands at 216 k-points): 4 s on 16 vCPUs (AMD EPYC).", "r²SCAN+rVV10 single point with density of states (10 atoms, 300 k-points, 2,400-point k-mesh for the density of states): 6 s on 4 vCPUs (Intel Xeon).", "r²SCAN+rVV10+SOC single point with density of states (10 atoms, 300 k-points, 2,400-point k-mesh for the density of states): 29 s on 16 vCPUs (Intel Xeon).", "Together these used 14 vCPU-minutes."]}}